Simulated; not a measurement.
{"formula": "Ge3N4", "space_group": "P6_3/m", "property": "relaxed structure and ground state", "method": {"name": "rev-vdW-DF2", "program": "VASP 6.6.1", "in_general": "The crystal is relaxed with density functional theory in VASP, a plane-wave PAW code, using rev-vdW-DF2, a nonlocal van der Waals functional, with spin. DFT starts from a learned potential's guess (PET-MAD or PET-OMat) where that lies near the starting structure, and from the starting structure too where the guess goes far. A few collinear magnetic orders are tried wherever a moment survives, and the relaxation keeps the starting symmetry unless such an order lowers it. All this is at 0 K, for perfectly ordered crystals, without zero-point energy, spin–orbit coupling or a Hubbard U. VASP gives the energies, forces and stresses, and our own optimiser moves the atoms and the cell, with the stress corrected for the finite cutoff."}, "structure": {"cell": {"a": 8.093, "c": 3.1}, "sites": [["Ge", "6h", 0.17, 0.4063, 0.25], ["N", "2c", "1/3", "2/3", 0.25], ["N", "6h", 0.3306, 0.3041, 0.25]], "relaxed_in": "rev-vdW-DF2", "starting_structure": "a calculated one from the Materials Project", "before_relaxation": {"space_group": "P6_3/m", "cell": {"a": 8.051, "c": 3.084}, "sites": [["Ge", "6h", 0.1709, 0.4063, 0.25], ["N", "2c", "1/3", "2/3", 0.25], ["N", "6h", 0.3304, 0.3031, 0.25]]}}, "values": {"volume_Å3_per_atom": 12.56, "density_g_per_cm3": 5.17, "formation_energy_eV_per_atom": -0.115, "band_gap_eV": 1.94, "least_direct_gap_eV": 1.94, "magnetic_order": "none"}, "notes_on_the_results": {"notes": ["Relaxed Ge₃N₄: space group P6_3/m, 14 atoms in the primitive cell, 12.56 Å³ per atom, 5.17 g/cm³", "Neighbours: Ge has 4 N (1 at 1.84, 2 at 1.85 and 1 at 1.86 Å) [GeN₄ tetrahedron, angles 104 to 114°]. N1 has 3 Ge at 1.84 Å. N2 has 3 Ge (2 at 1.85 and 1 at 1.86 Å). The shortest Ge–Ge distance is 3.10 Å.", "Formation energy: −0.115 eV per atom, from Ge (space group Fd-3m) and N₂ molecules.", "Magnetism: no moments survive from a start with parallel spins.", "Band gap (rev-vdW-DF2): 1.94 eV, direct, at Γ."]}, "run_times": {"this_calculation": ["VASP, rev-vdW-DF2 single point, 2 runs (14 atoms): 47 s (54 k-points, spin-polarised, light settings) and 81 s (160 k-points) on 16 vCPUs (AMD EPYC).", "The learned potential PET-OMat, finite-difference Hessian to precondition DFT's relaxation (14 atoms): 15 s on 4 vCPUs (AMD EPYC).", "VASP, rev-vdW-DF2 relaxation (14 atoms, 54 k-points, 3 steps): 2.0 min on 16 vCPUs (AMD EPYC).", "VASP, rev-vdW-DF2 single point with band energies (14 atoms, 72 k-points, bands at 70 k-points): 2.0 min on 16 vCPUs (AMD EPYC).", "Together these used 98 vCPU-minutes."]}}